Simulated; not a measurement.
{"formula": "CaB3O4(OH)3·H2O", "space_group": "P2_1", "property": "band gap", "method": {"name": "HSE06, without phonons or spin–orbit coupling, but for the values that name the coupling", "program": "dft"}, "notes": ["HSE06's band edges were sought on its k-mesh, at points where the ground state's bands lie at or near their edges, and where its own levels pointed to a narrower gap. So a place that symmetry doesn't fix is usually taken from those bands, and is only rough.", "Coordinates of k are in the reciprocal axes of the conventional cell."], "values": {"band_gap_eV": 7.57, "gap_type": "indirect, but nearly direct", "valence_top_at": "near k = (0.38, 0.05, 0.17)", "conduction_bottom_at": "Γ", "least_direct_gap_eV": 7.6, "least_direct_gap_at": "Γ", "band_gap_with_spin_orbit_eV": 7.57}, "structure": {"cell": {"a": 6.063, "b": 11.202, "c": 8.726, "beta": 110.3}, "sites": [["Ca", "2a", 0.2358, 0.0015, 0.3842], ["Ca", "2a", 0.239, 0.0824, 0.8854], ["H", "2a", 0.1549, 0.7168, 0.1372], ["H", "2a", 0.178, 0.3989, 0.5613], ["H", "2a", 0.1946, 0.2674, 0.3209], ["H", "2a", 0.2017, 0.8176, 0.8279], ["H", "2a", 0.2664, 0.3255, 0.8168], ["H", "2a", 0.3627, 0.2131, 0.1682], ["H", "2a", 0.3636, 0.8759, 0.6687], ["H", "2a", 0.4775, 0.2728, 0.5396], ["H", "2a", 0.4721, 0.8186, 0.0513], ["H", "2a", 0.4686, 0.7974, 0.2805], ["B", "2a", -0.0019, 0.7438, 0.5289], ["B", "2a", 0.0008, 0.3467, 0.0279], ["B", "2a", 0.1828, 0.5116, 0.9184], ["B", "2a", 0.185, 0.5858, 0.4149], ["B", "2a", 0.3366, 0.4658, 0.212], ["B", "2a", 0.3361, 0.6255, 0.7113], ["O", "2a", 0.01, 0.7293, 0.0473], ["O", "2a", 0.0135, 0.9451, 0.0907], ["O", "2a", 0.0128, 0.1497, 0.5938], ["O", "2a", 0.0278, 0.3627, 0.5467], ["O", "2a", 0.1831, 0.5424, 0.2687], ["O", "2a", 0.1825, 0.551, 0.7709], ["O", "2a", 0.1989, 0.2164, 0.4139], ["O", "2a", 0.206, 0.8687, 0.9209], ["O", "2a", 0.224, 0.3503, 0.1636], ["O", "2a", 0.227, 0.7412, 0.6619], ["O", "2a", 0.3617, 0.5257, 0.0635], ["O", "2a", 0.3572, 0.5634, 0.5623], ["O", "2a", 0.4053, 0.276, 0.8592], ["O", "2a", 0.4003, 0.8091, 0.3665], ["O", "2a", 0.4286, 0.1329, 0.1684], ["O", "2a", 0.4285, 0.9565, 0.6677]], "relaxed_in": "r²SCAN", "starting_structure": "a calculated one from the Materials Project"}, "ground_state": {"method": "r²SCAN", "program": "dft", "energy_above_hull_meV_per_atom": 1, "band_gap_eV": 6.34, "magnetic_order": "none"}, "notes_on_the_results": {"notes": ["Spin–orbit coupling doesn't change the gap in r²SCAN on this structure, and so is taken not to change HSE06's."], "on_the_method": {"known_error": "In our tests on 19 crystals other than halides to which it gave over 6 eV, HSE06 missed the measured gap, mostly an edge of absorption, by 0.65 eV on average, and was usually too narrow."}}, "run_times": {"this_property": ["HSE06 single point with band energies (68 atoms, 12 k-points, bands at 8 k-points): 48 s on 16 vCPUs (AMD EPYC).", "r²SCAN+SOC single point with band energies (68 atoms, 20 k-points, with a search for the band edges over many further k-points): 6.7 min on 16 vCPUs (Intel Xeon).", "Together these used 2.0 vCPU-hours.", "Of these, the runs added for a study of the band edges with spin–orbit coupling (methods run: r²SCAN+SOC) used 1.8 vCPU-hours.", "A calculation may also rest on runs that weren't added for it."]}}